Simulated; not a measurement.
{"formula": "BaYFeO4", "space_group": "Pnma", "property": "band gap", "method": {"name": "HSE06, without phonons or spin–orbit coupling", "program": "dft", "known_error": "In our tests on 44 magnetic insulators of 3d metals, HSE06 missed the measured gap, mostly an edge of absorption, by 0.7 eV on average, and was usually too wide."}, "notes": ["HSE06's band edges were sought on its k-mesh, at points where the ground state's bands lie at or near their edges, and where its own levels pointed to a narrower gap. So a place that symmetry doesn't fix is usually taken from those bands, and is only rough.", "Excitations within a partly filled d shell can absorb light far below this gap.", "Coordinates of k are in the reciprocal axes of the conventional cell.", "The remaining notes are on the crystal's structure and ground state.", "r²SCAN+U can choose the wrong magnetic order, or give one to a crystal that really has none."], "values": {"band_gap_eV": 3.63, "gap_type": "direct", "valence_top_at": "near k = (0.33, 0, 0)", "conduction_bottom_at": "near k = (0.33, 0, 0)", "least_direct_gap_eV": 3.63, "sizes_of_the_largest_moments_within_atomic_spheres_μB": {"Fe": 3.95, "O": 0.12}}, "structure": {"cell": {"a": 13.164, "b": 5.701, "c": 10.267}, "sites": [["Ba", "4c", 0.0856, 0.25, 0.1042], ["Ba", "4c", 0.2881, 0.25, 0.8264], ["Y", "4c", 0.0854, 0.25, 0.4856], ["Y", "4c", 0.3569, 0.25, 0.1903], ["Fe", "4c", 0.0309, 0.25, 0.7842], ["Fe", "4c", 0.3101, 0.25, 0.477], ["O", "4c", 0.2094, 0.25, 0.3177], ["O", "4c", 0.4126, 0.25, 0.6162], ["O", "8d", 0.0065, 0.0097, 0.6403], ["O", "8d", 0.1112, 0.0012, 0.8686], ["O", "8d", 0.2179, 0.0092, 0.5577]], "relaxed_in": "r²SCAN+U (U = 2.5 eV on Fe)", "starting_structure": "a measured one from the Crystallography Open Database"}, "ground_state": {"method": "r²SCAN+U", "program": "dft", "energy_above_hull_meV_per_atom": 0, "band_gap_eV": 2.61, "magnetic_order": "ferrimagnetic"}, "notes_on_the_results": {"notes": ["Both edges belong to the spin of the positive moments.", "The valence bands are as high at the zone-boundary point k = (0, 0, 0.5), to within 0.01 eV."]}, "run_times": {"this_property": ["HSE06 single point with band energies (56 atoms, 8 k-points, bands at 6 k-points, spin-polarised): 2.1 min on 32 vCPUs (AMD EPYC)."]}}